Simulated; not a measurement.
{"formula": "Rh3Bi2S2", "space_group": "R-3m", "property": "magnetic ground state among collinear orders", "method": {"name": "r²SCAN", "program": "dft", "known_error": "On metals with no moment on V to Ni or in an f shell in our tests, it told rightly whether a magnet has a net moment or is an antiferromagnet in 4 of 7, gave moments to 7 of 18 that have no magnetic order, and made weak magnets' moments several times too large. Its competing phases and elements may have used any of our builds. Put on one zero, their energies agreed within 0.13 meV per atom in nine of ten, but about one magnetic run in fifty ended in another state."}, "notes": ["The moments are spins alone, and a site's is that within a sphere whose radius is about 0.4 of its atom's shortest bond.", "The values with spin–orbit coupling rest on a further run, with no atom moved and the spins started along c. All the others leave it out."], "caution": "Some of these results are doubtful; see the notes after them.", "values": {"magnetic_order": "antiferromagnetic", "kind_of_order_is_decided_in_this_method": false, "net_moment_μB_per_formula_unit": 0.0, "site_moments_μB": {"Rh": [0.21, -0.21]}, "with_spin_orbit": {"sizes_of_spin_moments_μB": {"Rh": 0.18}}, "without_it_on_the_same_k_points": {"sizes_of_spin_moments_μB": {"Rh": 0.2}}, "list_of_orders": [{"order": "parallel spins", "energy_meV_per_magnetic_atom": 0}, {"order": "the ground state's order (spins opposed in all of the Rh–Rh pairs at 4.79 Å)", "energy_meV_per_magnetic_atom": 0.2}, {"order": "no moments", "energy_meV_per_magnetic_atom": 1.6}]}, "structure": {"cell": {"a": 5.904, "c": 13.429}, "sites": [["Rh", "9d", 0.5, 0, 0.5], ["Bi", "3a", 0, 0, 0], ["Bi", "3b", 0, 0, 0.5], ["S", "6c", 0, 0, 0.2834]], "relaxed_in": "r²SCAN", "starting_structure": "a calculated one from the Alexandria database"}, "ground_state": {"method": "r²SCAN", "program": "dft", "energy_above_hull_meV_per_atom": 56}, "notes_on_the_results": {"notes": ["By their coarse meshes of k-points, the list's energies can be several meV off.", "Another structure of this formula, one from the Materials Project in space group C2/m, lies 45 meV per atom below the crystal.", "The magnetic order is undecided, since the lowest states are too close to rank with confidence. One of them has a net moment of 0.5 μB per formula unit, and the values are for another. Spins are parallel out to 2.95 Å, and opposed in all of the Rh–Rh pairs at 4.79 Å and in none at 5.11 Å. The spins form alternating (001) layers, 4.5 Å apart. DFT often gives a metal weak moments that the real one lacks, so this one's may not be real.", "This is the lowest state found from seven collinear starts. The list's distances and energies, per Rh, are from rougher runs with fewer k-points, on the structure relaxed from parallel spins. With the full k-points, and relaxed only where that promised a gain, this state lies 0.7 meV per Rh below parallel spins. Relaxing this order promised next to no gain, so its structure is the one to which the parallel start relaxed."]}}